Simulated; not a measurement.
{"formula": "ZrPdCuSi2", "space_group": "I-4m2", "property": "dilute substitutional solute", "of": {"solute": "Sb"}, "method": {"name": "r²SCAN supercell, relaxed in a fixed cell and corrected for its strain", "program": "dft", "known_error": "In pure non-magnetic metals, plain r²SCAN missed 22 measured heats of solution by 0.13 eV on average and up to 0.5, 32 changes of volume by 0.6 Å³ and up to 3.8, with transition metals' the worst, and 18 bindings with a vacancy by 0.07 eV and up to 0.2, and all three heats at saturation were 0.3 to 0.7 eV too high; no compound was checked."}, "notes": ["One atom of Sb took the place of one of Si or Zr or Cu or Pd in a supercell of 60 atoms that repeats every 10.3 Å, and the atoms were relaxed in the fixed cell. Each of four unlike sites was calculated."], "caution": "Some of these results are doubtful; see the notes after them.", "values": {"replaces": "Si", "heat_of_solution_from_its_element_eV": 1.28, "chemical_potential_of_the_replaced_atom_for_that_heat_from_its_element_eV": -0.35, "heat_of_solution_at_saturation_eV": 1.36, "change_of_volume_Å3_per_solute_atom": 11.8}, "structure": {"cell": {"a": 3.811, "c": 10.333}, "sites": [["Zr", "2a", 0, 0, 0], ["Pd", "2c", 0, 0.5, 0.25], ["Cu", "2d", 0, 0.5, 0.75], ["Si", "4e", 0, 0, 0.3894]], "relaxed_in": "r²SCAN", "starting_structure": "a guess, made by putting other elements into another crystal's structure, and relaxing or resizing it with learned potentials"}, "ground_state": {"method": "r²SCAN", "program": "dft", "energy_above_hull_meV_per_atom": 0, "magnetic_order": "none"}, "notes_on_the_results": {"notes": ["Its heat of solution on Si is 1.28 eV, counted from rhombohedral Sb (space group R-3m). That is for the growth of the host that favours the solute most, with a chemical potential, counted from the element at 0 K, of −0.35 eV for Si, in equilibrium with solid Pd₂Si from the Materials Project, solid ZrPdSi from the Materials Project and solid ZrCu₄Si₂ from Alexandria. The heat would be 2.46 eV on Zr, 3.03 eV on Cu and 3.42 eV on Pd, in the growth that favours each. So those differences needn't be site preferences. The Sb prefers the site of Si to that of Zr by 1.63 eV where the host is grown poorest in Si, the site of Si to that of Zr by 0.83 eV where it is poorest in Zr, and the site of Si to that of Zr by 1.23 eV where it is poorest in Cu or Pd. At saturation the heat on Si is 1.36 eV, with chemical potentials, counted from the elements at 0 K, of −0.03 eV for Sb and −0.31 eV for Si, in equilibrium with solid ZrPdSi from the Materials Project, solid PdSb₂ from the Materials Project, solid ZrSb₂ from the Materials Project and solid ZrCu₄Si₂ from Alexandria. That heat depends on how stable solid ZrCu₄Si₂ really is, for which only a predicted structure was used. The higher the heat at saturation, the less dissolves.", "With the Sb on Si, relaxing moves the nearest atoms: 1 Si by 0.20 Å outwards; 2 Pd by 0.16 Å outwards; 2 Cu by 0.18 Å outwards. The Sb stays on the site, and as nearest neighbours has 1 Si at 2.48 Å, 2 Pd at 2.55 Å and 2 Cu at 2.58 Å. By the cell's stress and the host's bulk modulus, each atom of Sb would swell the crystal by 11.8 Å³, or 78% of a mean atom's volume. For the fixed cell's strain, 0.05 eV has been taken off its energy there. For a large misfit, larger cells changed the heats by up to 0.2 eV in our three tests, and may change them by more. This state has no moments, and no run started with one on the solute.", "On Zr the Sb would change the volume by +8.7 Å³, and has 8 Si at 2.78 to 3.23 Å, 4 Cu at 2.94 to 3.38 Å, 4 Pd at 3.09 to 3.54 Å and 1 Zr at 3.46 Å. On Cu it would change the volume by +11.9 Å³, and has 4 Si at 2.65 Å and 4 Pd at 2.69 Å. On Pd it would change the volume by +9.9 Å³, and has 4 Si at 2.60 Å and 4 Cu at 2.69 Å.", "No site between the atoms was calculated. Each cell was relaxed again after the Sb had been pushed 0.3 Å off its place, so that no symmetry could hold it. That lowered the cell's energy by 0.04 eV for the lone Sb on Zr, and the results above are for that form. A lower form may still have been missed. Zero-point motion and the entropy of vibrations are left out."]}, "run_times": {"this_property": ["Choice of a supercell: 2 s on 16 vCPUs (AMD EPYC).", "r²SCAN single point, 13 runs: from 31 s (5 atoms, 2,160 k-points) to 7.8 min (60 atoms, 180 k-points) on 16 vCPUs, summing to 28 min.", "r²SCAN relaxation in a fixed cell, 13 runs (60 atoms, 16 k-points): from 28 s to 1.8 min (both of those: 4 steps) on 16 vCPUs, summing to 12 min.", "Together these used 11 vCPU-hours.", "Its runs, timed or not, include those on the perfect crystal, but not any shared ones behind its elements' energies and its competing phases."]}}